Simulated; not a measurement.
{"material": "amorphous GaScO₃ on GaN", "family": "amorphous insulators on GaN and silicon carbide", "design": {"channel": "GaN", "host": "Ga", "guest": "Sc", "share": 0.5, "nitrogen": 0}, "what": "one periodic stack of amorphous GaScO₃ and GaN(0001), with two interfaces", "formula": "Ga144Sc24H18N120O81", "method": "Quenched from the melt with the learned potential PET-MAD, and partly relaxed in r²SCAN with the channel's inner planes held. The barriers use this stack's line-up, HSE06 edges for the channel, and dielectric-dependent PBE0 edges for the vibrating glass. The channel is two mirrored halves, whose backs are capped with hydrogen and face each other across a gap.", "check_against_measurements": {"summary": "Barriers for holes were compared with 18 photoemission values from three groups, mostly of simple oxides on GaN. A change of insulator within one group's values was 0.63 eV off, against 1.03 eV for predicting no change, but among the metal oxides alone it was hardly better than predicting no change. Barriers for electrons failed the same check (1.6 eV off, no better than no change), and oxynitrides, the interface's own dipole and the other properties are unchecked.", "properties": {"barrier for holes": {"bar": "missed, with an error in a change of 0.63 eV, where 0.5 was allowed and predicting no change gives 1.03", "least_change_taken_as_resolved": "0.65 eV"}}, "failed": {"barrier for electrons": "an error in a change of 1.63 eV, against a bar of 0.50 and 1.60 for predicting no change"}}, "known_limit": "Against 12 measured cases on GaN and SiC, ten of this method's conduction edges were within about 0.8 eV, as often high as low. MgO's was about 3 eV too low, and that of an oxide of Al and Ti 1.5 eV too high. So a change in the barrier for electrons between insulators was no better than predicting none.", "caveats": ["By our own rule, a cell is partly crystallised if its cations' strongest Bragg peak is over half a perfect crystal's. Glassy ones have 0.15 to 0.4 of it, and some lie between.", "The hybrid's gaps of these glasses can miss those of real films by about 2 eV either way. Silica's is 9.9 eV against a measured 8.9 (Afanas'ev and Stesmans, 2000), and MgO's barriers on GaN are 2.3 eV for holes and 0.1 for electrons, against a measured 1.2 and 2.8 (Supardan and colleagues, 2019)."], "against_photoemission": "This very pair wasn't compared. In the check's Ga₂O₃ on GaN, the insulator's conduction edge over the channel's valence edge is 0.38 eV below one group's measured value, and the barrier for holes is within 0.1 eV of one group's measured value. This design may miss by another amount.", "quench_ps": 13.8, "partly_crystallised": false, "strongest_bragg_peak_of_the_cations": 0.253, "barriers_ev": {"electrons": 0.695, "holes": 1.58}, "r2scan_gap_at_one_k_point_ev": 2.357, "largest_force_left_ev_angstrom": 0.352, "structure_from_learned_potential": {"lattice_angstrom": [[9.567, 5.524, 0.0], [-9.567, 5.524, 0.0], [0.0, 0.0, 46.37]], "sites_fractional": [["Ga", 0.003, 0.5029, 0.6049], ["Ga", 0.1651, 0.8355, 0.6046], ["Ga", 0.9965, 0.9967, 0.6071], ["Ga", 0.1605, 0.3304, 0.6063], ["Ga", 0.3376, 0.6668, 0.6043], ["Ga", 0.3355, 0.1697, 0.6062], ["Ga", 0.4999, 0.4951, 0.6052], ["Ga", 0.6646, 0.8303, 0.6054], ["Ga", 0.4944, 0.9994, 0.603], ["Ga", 0.6687, 0.3329, 0.6048], ["Ga", 0.8317, 0.6634, 0.6037], ["Ga", 0.8278, 0.1616, 0.6034], ["N", 0.1703, 0.6696, 0.5916], ["N", 0.3301, 0.0019, 0.5906], ["N", 0.1649, 0.1656, 0.5932], ["N", 0.3313, 0.4943, 0.5917], ["N", 0.5002, 0.834, 0.5906], ["N", 0.5016, 0.3323, 0.5909], ["N", 0.6641, 0.6643, 0.5915], ["N", 0.8314, 0.9955, 0.591], ["N", 0.6633, 0.1652, 0.5905], ["N", 0.8355, 0.4984, 0.5906], ["N", 0.9976, 0.8326, 0.5908], ["N", 0.9956, 0.3319, 0.5913], ["Ga", 0.1673, 0.6674, 0.5493], ["Ga", 0.3327, 0.0005, 0.5489], ["Ga", 0.1664, 0.1663, 0.5502], ["Ga", 0.3329, 0.4986, 0.5494], ["Ga", 0.5003, 0.8333, 0.5488], ["Ga", 0.5001, 0.333, 0.5491], ["Ga", 0.6661, 0.6664, 0.5492], ["Ga", 0.8334, 0.9988, 0.5492], ["Ga", 0.6664, 0.1669, 0.5487], ["Ga", 0.8338, 0.4996, 0.5489], ["Ga", 0.9999, 0.8339, 0.5492], ["Ga", 0.9997, 0.3334, 0.5492], ["N", 0.0, 0.5, 0.5353], ["N", 0.1667, 0.8333, 0.5353], ["N", 0.0, 0.0, 0.5353], ["N", 0.1667, 0.3333, 0.5353], ["N", 0.3333, 0.6667, 0.5353], ["N", 0.3333, 0.1667, 0.5353], ["N", 0.5, 0.5, 0.5353], ["N", 0.6667, 0.8333, 0.5353], ["N", 0.5, 0.0, 0.5353], ["N", 0.6667, 0.3333, 0.5353], ["N", 0.8333, 0.6667, 0.5353], ["N", 0.8333, 0.1667, 0.5353], ["Ga", 0.0, 0.5, 0.4931], ["Ga", 0.1667, 0.8333, 0.4931], ["Ga", 0.0, 0.0, 0.4931], ["Ga", 0.1667, 0.3333, 0.4931], ["Ga", 0.3333, 0.6667, 0.4931], ["Ga", 0.3333, 0.1667, 0.4931], ["Ga", 0.5, 0.5, 0.4931], ["Ga", 0.6667, 0.8333, 0.4931], ["Ga", 0.5, 0.0, 0.4931], ["Ga", 0.6667, 0.3333, 0.4931], ["Ga", 0.8333, 0.6667, 0.4931], ["Ga", 0.8333, 0.1667, 0.4931], ["N", 0.1667, 0.6667, 0.4793], ["N", 0.3333, 1.0, 0.4793], ["N", 0.1667, 0.1667, 0.4793], ["N", 0.3333, 0.5, 0.4793], ["N", 0.5, 0.8333, 0.4793], ["N", 0.5, 0.3333, 0.4793], ["N", 0.6667, 0.6667, 0.4793], ["N", 0.8333, 1.0, 0.4793], ["N", 0.6667, 0.1667, 0.4793], ["N", 0.8333, 0.5, 0.4793], ["N", 0.0, 0.8333, 0.4793], ["N", 1.0, 0.3333, 0.4793], ["Ga", 0.1667, 0.6667, 0.4371], ["Ga", 0.3333, 1.0, 0.4371], ["Ga", 0.1667, 0.1667, 0.4371], ["Ga", 0.3333, 0.5, 0.4371], ["Ga", 0.5, 0.8333, 0.4371], ["Ga", 0.5, 0.3333, 0.4371], ["Ga", 0.6667, 0.6667, 0.4371], ["Ga", 0.8333, 1.0, 0.4371], ["Ga", 0.6667, 0.1667, 0.4371], ["Ga", 0.8333, 0.5, 0.4371], ["Ga", 0.0, 0.8333, 0.4371], ["Ga", 1.0, 0.3333, 0.4371], ["N", 0.0, 0.5, 0.4232], ["N", 0.1667, 0.8333, 0.4232], ["N", 0.0, 0.0, 0.4232], ["N", 0.1667, 0.3333, 0.4232], ["N", 0.3333, 0.6667, 0.4232], ["N", 0.3333, 0.1667, 0.4232], ["N", 0.5, 0.5, 0.4232], ["N", 0.6667, 0.8333, 0.4232], ["N", 0.5, 0.0, 0.4232], ["N", 0.6667, 0.3333, 0.4232], ["N", 0.8333, 0.6667, 0.4232], ["N", 0.8333, 0.1667, 0.4232], ["Ga", 0.0, 0.5, 0.381], ["Ga", 0.1667, 0.8333, 0.381], ["Ga", 0.0, 0.0, 0.381], ["Ga", 0.1667, 0.3333, 0.381], ["Ga", 0.3333, 0.6667, 0.381], ["Ga", 0.3333, 0.1667, 0.381], ["Ga", 0.5, 0.5, 0.381], ["Ga", 0.6667, 0.8333, 0.381], ["Ga", 0.5, 0.0, 0.381], ["Ga", 0.6667, 0.3333, 0.381], ["Ga", 0.8333, 0.6667, 0.381], ["Ga", 0.8333, 0.1667, 0.381], ["N", 0.1667, 0.6667, 0.3672], ["N", 0.3333, 1.0, 0.3672], ["N", 0.1667, 0.1667, 0.3672], ["N", 0.3333, 0.5, 0.3672], ["N", 0.5, 0.8333, 0.3672], ["N", 0.5, 0.3333, 0.3672], ["N", 0.6667, 0.6667, 0.3672], ["N", 0.8333, 1.0, 0.3672], ["N", 0.6667, 0.1667, 0.3672], ["N", 0.8333, 0.5, 0.3672], ["N", 0.0, 0.8333, 0.3672], ["N", 1.0, 0.3333, 0.3672], ["H", 0.3333, 1.0, 0.3452], ["H", 0.1667, 0.1667, 0.3452], ["H", 0.3333, 0.5, 0.3452], ["H", 0.5, 0.8333, 0.3452], ["H", 0.6667, 0.6667, 0.3452], ["H", 0.6667, 0.1667, 0.3452], ["H", 0.8333, 0.5, 0.3452], ["H", 0.0, 0.8333, 0.3452], ["H", 1.0, 0.3333, 0.3452], ["Ga", 0.9997, 0.4948, 0.001], ["Ga", 0.1628, 0.8277, 0.9992], ["Ga", 0.0002, 0.9983, 0.0009], ["Ga", 0.1639, 0.3264, 0.0018], ["Ga", 0.3311, 0.6587, 0.9992], ["Ga", 0.335, 0.1631, 0.0019], ["Ga", 0.4958, 0.4958, 0.0008], ["Ga", 0.6665, 0.8273, 0.9999], ["Ga", 0.5021, 0.9962, 0.9992], ["Ga", 0.6684, 0.334, 0.999], ["Ga", 0.8367, 0.6665, 0.0005], ["Ga", 0.8313, 0.1604, 0.9992], ["N", 0.167, 0.6642, 0.0136], ["N", 0.333, 0.9929, 0.0131], ["N", 0.1675, 0.1619, 0.0152], ["N", 0.3308, 0.495, 0.0147], ["N", 0.4989, 0.8275, 0.013], ["N", 0.5015, 0.332, 0.0139], ["N", 0.6659, 0.6615, 0.0137], ["N", 0.8316, 0.9935, 0.0141], ["N", 0.665, 0.1657, 0.0133], ["N", 0.8339, 0.499, 0.014], ["N", 0.0014, 0.8319, 0.0143], ["N", 0.997, 0.3269, 0.0141], ["Ga", 0.1671, 0.6668, 0.0557], ["Ga", 0.3334, 0.9984, 0.0556], ["Ga", 0.1667, 0.1659, 0.0566], ["Ga", 0.3332, 0.4998, 0.0563], ["Ga", 0.4998, 0.8325, 0.0554], ["Ga", 0.5008, 0.3336, 0.0559], ["Ga", 0.6668, 0.6663, 0.0559], ["Ga", 0.8331, 0.9992, 0.0559], ["Ga", 0.6665, 0.1668, 0.0554], ["Ga", 0.8331, 0.4997, 0.0559], ["Ga", 0.0006, 0.8333, 0.0561], ["Ga", 0.9992, 0.3322, 0.056], ["N", 0.0, 0.5, 0.0698], ["N", 0.1667, 0.8333, 0.0698], ["N", 0.0, 0.0, 0.0698], ["N", 0.1667, 0.3333, 0.0698], ["N", 0.3333, 0.6667, 0.0698], ["N", 0.3333, 0.1667, 0.0698], ["N", 0.5, 0.5, 0.0698], ["N", 0.6667, 0.8333, 0.0698], ["N", 0.5, 0.0, 0.0698], ["N", 0.6667, 0.3333, 0.0698], ["N", 0.8333, 0.6667, 0.0698], ["N", 0.8333, 0.1667, 0.0698], ["Ga", 0.0, 0.5, 0.112], ["Ga", 0.1667, 0.8333, 0.112], ["Ga", 0.0, 0.0, 0.112], ["Ga", 0.1667, 0.3333, 0.112], ["Ga", 0.3333, 0.6667, 0.112], ["Ga", 0.3333, 0.1667, 0.112], ["Ga", 0.5, 0.5, 0.112], ["Ga", 0.6667, 0.8333, 0.112], ["Ga", 0.5, 0.0, 0.112], ["Ga", 0.6667, 0.3333, 0.112], ["Ga", 0.8333, 0.6667, 0.112], ["Ga", 0.8333, 0.1667, 0.112], ["N", 0.1667, 0.6667, 0.1258], ["N", 0.3333, 1.0, 0.1258], ["N", 0.1667, 0.1667, 0.1258], ["N", 0.3333, 0.5, 0.1258], ["N", 0.5, 0.8333, 0.1258], ["N", 0.5, 0.3333, 0.1258], ["N", 0.6667, 0.6667, 0.1258], ["N", 0.8333, 1.0, 0.1258], ["N", 0.6667, 0.1667, 0.1258], ["N", 0.8333, 0.5, 0.1258], ["N", 0.0, 0.8333, 0.1258], ["N", 1.0, 0.3333, 0.1258], ["Ga", 0.1667, 0.6667, 0.168], ["Ga", 0.3333, 1.0, 0.168], ["Ga", 0.1667, 0.1667, 0.168], ["Ga", 0.3333, 0.5, 0.168], ["Ga", 0.5, 0.8333, 0.168], ["Ga", 0.5, 0.3333, 0.168], ["Ga", 0.6667, 0.6667, 0.168], ["Ga", 0.8333, 1.0, 0.168], ["Ga", 0.6667, 0.1667, 0.168], ["Ga", 0.8333, 0.5, 0.168], ["Ga", 0.0, 0.8333, 0.168], ["Ga", 1.0, 0.3333, 0.168], ["N", 0.0, 0.5, 0.1818], ["N", 0.1667, 0.8333, 0.1818], ["N", 0.0, 0.0, 0.1818], ["N", 0.1667, 0.3333, 0.1818], ["N", 0.3333, 0.6667, 0.1818], ["N", 0.3333, 0.1667, 0.1818], ["N", 0.5, 0.5, 0.1818], ["N", 0.6667, 0.8333, 0.1818], ["N", 0.5, 0.0, 0.1818], ["N", 0.6667, 0.3333, 0.1818], ["N", 0.8333, 0.6667, 0.1818], ["N", 0.8333, 0.1667, 0.1818], ["Ga", 0.0, 0.5, 0.224], ["Ga", 0.1667, 0.8333, 0.224], ["Ga", 0.0, 0.0, 0.224], ["Ga", 0.1667, 0.3333, 0.224], ["Ga", 0.3333, 0.6667, 0.224], ["Ga", 0.3333, 0.1667, 0.224], ["Ga", 0.5, 0.5, 0.224], ["Ga", 0.6667, 0.8333, 0.224], ["Ga", 0.5, 0.0, 0.224], ["Ga", 0.6667, 0.3333, 0.224], ["Ga", 0.8333, 0.6667, 0.224], ["Ga", 0.8333, 0.1667, 0.224], ["N", 0.1667, 0.6667, 0.2378], ["N", 0.3333, 1.0, 0.2378], ["N", 0.1667, 0.1667, 0.2378], ["N", 0.3333, 0.5, 0.2378], ["N", 0.5, 0.8333, 0.2378], ["N", 0.5, 0.3333, 0.2378], ["N", 0.6667, 0.6667, 0.2378], ["N", 0.8333, 1.0, 0.2378], ["N", 0.6667, 0.1667, 0.2378], ["N", 0.8333, 0.5, 0.2378], ["N", 0.0, 0.8333, 0.2378], ["N", 1.0, 0.3333, 0.2378], ["H", 0.3333, 1.0, 0.2598], ["H", 0.1667, 0.1667, 0.2598], ["H", 0.3333, 0.5, 0.2598], ["H", 0.5, 0.8333, 0.2598], ["H", 0.6667, 0.6667, 0.2598], ["H", 0.6667, 0.1667, 0.2598], ["H", 0.8333, 0.5, 0.2598], ["H", 0.0, 0.8333, 0.2598], ["H", 1.0, 0.3333, 0.2598], ["O", 0.6608, 0.3293, 0.8074], ["Sc", 0.1242, 0.8207, 0.7198], ["Ga", 0.5295, 0.3371, 0.6645], ["O", 0.3439, 0.6409, 0.6437], ["Ga", 0.8255, 0.1128, 0.7633], ["Ga", 0.2993, 0.4595, 0.9406], ["O", 0.4842, 0.1864, 0.6955], ["O", 0.1952, 0.4966, 0.9126], ["O", 0.251, 0.1965, 0.7994], ["Ga", 0.1897, 0.16, 0.9433], ["Sc", 0.8091, 0.1741, 0.8841], ["O", 0.9728, 0.7202, 0.6925], ["O", 0.8122, 0.1311, 0.9612], ["O", 0.483, 0.9912, 0.6433], ["O", 0.8011, 0.2862, 0.9125], ["O", 0.9848, 0.3685, 0.8623], ["O", 0.8696, 0.0392, 0.8594], ["O", 0.5138, 0.4859, 0.6457], ["O", 0.8591, 0.8103, 0.9095], ["Sc", 0.5098, 0.6766, 0.8396], ["Ga", 0.623, 0.2853, 0.8466], ["O", 0.4501, 0.1534, 0.9099], ["Sc", 0.6929, 0.2257, 0.7058], ["Ga", 0.6323, 0.9789, 0.6568], ["O", 0.9957, 0.4955, 0.9617], ["O", 0.006, 0.9268, 0.808], ["O", 0.2003, 0.0254, 0.7033], ["Sc", 0.7687, 0.6248, 0.8824], ["Sc", 0.5524, 0.7558, 0.7715], ["O", 0.7451, 0.9227, 0.7551], ["Sc", 0.6198, 0.5326, 0.7224], ["O", 0.6923, 0.4379, 0.6964], ["O", 0.5117, 0.5209, 0.8148], ["O", 0.334, 0.5006, 0.8555], ["Ga", 0.3723, 0.8521, 0.8113], ["O", 0.1774, 0.6854, 0.7425], ["Sc", 0.6496, 0.5001, 0.7898], ["O", 0.8436, 0.7011, 0.9609], ["O", 0.2114, 0.8477, 0.8011], ["O", 0.9521, 0.5799, 0.9125], ["Ga", 0.3612, 0.1651, 0.725], ["O", 0.798, 0.1234, 0.6424], ["Sc", 0.4988, 0.627, 0.6695], ["Sc", 0.0602, 0.0829, 0.7213], ["Ga", 0.2922, 0.815, 0.8727], ["O", 0.6385, 0.5296, 0.9152], ["O", 0.178, 0.1808, 0.8579], ["Ga", 0.1778, 0.2832, 0.7751], ["O", 0.3174, 0.3159, 0.9191], ["O", 0.2283, 0.4539, 0.7565], ["O", 0.2718, 0.5594, 0.6958], ["O", 0.0444, 0.9053, 0.751], ["O", 0.1079, 0.263, 0.7014], ["O", 0.6553, 0.8123, 0.9588], ["O", 0.5041, 0.9811, 0.9588], ["Sc", 0.5743, 0.1957, 0.7737], ["Sc", 0.866, 0.8275, 0.775], ["O", 0.149, 0.8195, 0.9582], ["Ga", 0.9538, 0.5317, 0.874], ["O", 0.6575, 0.6545, 0.7611], ["O", 0.4383, 0.4483, 0.702], ["O", 0.1733, 0.3061, 0.9627], ["Ga", 0.9857, 0.8259, 0.6592], ["Ga", 0.7841, 0.8939, 0.886], ["O", 0.7548, 0.4377, 0.8666], ["O", 0.5838, 0.3732, 0.7545], ["O", 0.8736, 0.3237, 0.6881], ["Ga", 0.1753, 0.5111, 0.6595], ["Sc", 0.9602, 0.3509, 0.8182], ["O", 0.8519, 0.6553, 0.7924], ["O", 0.9783, 0.9798, 0.6468], ["Ga", 0.6673, 0.9827, 0.9447], ["O", 0.2995, 0.6164, 0.9604], ["Ga", 0.6667, 0.0203, 0.8228], ["O", 0.4526, 0.2676, 0.8534], ["Ga", 0.1892, 0.5884, 0.7736], ["Ga", 0.0025, 0.8569, 0.9389], ["O", 0.6852, 0.3523, 0.6445], ["Ga", 0.8413, 0.4217, 0.938], ["Sc", 0.293, 0.112, 0.8798], ["O", 0.2954, 0.8499, 0.6967], ["O", 0.4929, 0.5076, 0.9602], ["Sc", 0.9496, 0.1924, 0.6734], ["O", 0.7238, 0.189, 0.7481], ["O", 0.8805, 0.0146, 0.7016], ["O", 0.6415, 0.8451, 0.8117], ["O", 0.6761, 0.1469, 0.8514], ["O", 0.2643, 0.2464, 0.7407], ["O", 0.6524, 0.7144, 0.7001], ["O", 0.642, 0.0155, 0.6957], ["Ga", 0.3239, 0.7262, 0.7165], ["O", 0.3483, 0.1619, 0.962], ["O", 0.7037, 0.9811, 0.9059], ["Sc", 0.1573, 0.6413, 0.9351], ["O", 0.3727, 0.1858, 0.6456], ["O", 0.8497, 0.6591, 0.6429], ["O", 0.026, 0.0095, 0.9613], ["O", 0.1107, 0.3102, 0.8124], ["O", 0.8305, 0.1484, 0.803], ["O", 0.1225, 0.3329, 0.6458], ["Sc", 0.8581, 0.508, 0.6689], ["Sc", 0.3395, 0.34, 0.8341], ["O", 0.2675, 0.9517, 0.8582], ["O", 0.375, 0.0749, 0.7574], ["Sc", 0.3322, 0.0042, 0.6679], ["O", 0.4271, 0.8159, 0.8472], ["O", 0.5261, 0.0172, 0.7993], ["O", 0.3008, 0.8165, 0.9119], ["O", 0.0453, 0.5388, 0.8001], ["O", 0.6764, 0.3658, 0.9592], ["O", 0.1506, 0.6306, 0.8641], ["Sc", 0.0165, 0.7177, 0.8176], ["Ga", 0.2651, 0.4035, 0.7177], ["O", 0.1636, 0.8703, 0.6439], ["Sc", 0.1995, 0.0065, 0.7834], ["Sc", 0.5047, 0.3306, 0.9319], ["Ga", 0.1834, 0.4841, 0.8737], ["O", 0.6274, 0.8159, 0.6455], ["O", 0.6665, 0.7246, 0.8673], ["Sc", 0.0289, 0.0988, 0.8306], ["Sc", 0.3453, 0.989, 0.9359], ["Ga", 0.6935, 0.8898, 0.7136], ["O", 0.9434, 0.6858, 0.8563], ["Ga", 0.6709, 0.6581, 0.9445], ["O", 0.0282, 0.5288, 0.6455], ["O", 0.0054, 0.1482, 0.7595], ["O", 0.165, 0.0074, 0.9175], ["O", 0.4921, 0.782, 0.7327], ["O", 0.3622, 0.6971, 0.7919]]}, "structure_after_r2scan": {"lattice_angstrom": [[9.567, 5.524, 0.0], [-9.567, 5.524, 0.0], [0.0, 0.0, 46.37]], "sites_fractional": [["Ga", 0.0054, 0.5063, 0.6056], ["Ga", 0.1671, 0.8384, 0.6045], ["Ga", 0.9982, 0.9997, 0.607], ["Ga", 0.163, 0.3344, 0.606], ["Ga", 0.3395, 0.6706, 0.6039], ["Ga", 0.3356, 0.1723, 0.6057], ["Ga", 0.5004, 0.4992, 0.6045], ["Ga", 0.6666, 0.8347, 0.6055], ["Ga", 0.4971, 0.0029, 0.603], ["Ga", 0.6692, 0.3374, 0.6067], ["Ga", 0.8337, 0.6668, 0.6043], ["Ga", 0.8309, 0.166, 0.6033], ["N", 0.1716, 0.6724, 0.5915], ["N", 0.3324, 0.0049, 0.5906], ["N", 0.1658, 0.1686, 0.5928], ["N", 0.3325, 0.4981, 0.5912], ["N", 0.5025, 0.8377, 0.5905], ["N", 0.5034, 0.3356, 0.5911], ["N", 0.6665, 0.6684, 0.5917], ["N", 0.8332, 0.999, 0.591], ["N", 0.6656, 0.1708, 0.5911], ["N", 0.8365, 0.5007, 0.5916], ["N", 0.9993, 0.8351, 0.5908], ["N", 0.9979, 0.3359, 0.5912], ["Ga", 0.1672, 0.6676, 0.5492], ["Ga", 0.333, 0.0008, 0.5489], ["Ga", 0.1663, 0.1667, 0.55], ["Ga", 0.333, 0.499, 0.5492], ["Ga", 0.5007, 0.8339, 0.5488], ["Ga", 0.5007, 0.3334, 0.5493], ["Ga", 0.6668, 0.6672, 0.5493], ["Ga", 0.8336, 0.9992, 0.5492], ["Ga", 0.6666, 0.168, 0.5491], ["Ga", 0.8337, 0.4996, 0.5494], ["Ga", 0.9999, 0.834, 0.5492], ["Ga", 1.0, 0.334, 0.5492], ["N", 0.0, 0.5, 0.5353], ["N", 0.1667, 0.8333, 0.5353], ["N", 0.0, 0.0, 0.5353], ["N", 0.1667, 0.3333, 0.5353], ["N", 0.3333, 0.6667, 0.5353], ["N", 0.3333, 0.1667, 0.5353], ["N", 0.5, 0.5, 0.5353], ["N", 0.6667, 0.8333, 0.5353], ["N", 0.5, 0.0, 0.5353], ["N", 0.6667, 0.3333, 0.5353], ["N", 0.8333, 0.6667, 0.5353], ["N", 0.8333, 0.1667, 0.5353], ["Ga", 0.0, 0.5, 0.4931], ["Ga", 0.1667, 0.8333, 0.4931], ["Ga", 0.0, 0.0, 0.4931], ["Ga", 0.1667, 0.3333, 0.4931], ["Ga", 0.3333, 0.6667, 0.4931], ["Ga", 0.3333, 0.1667, 0.4931], ["Ga", 0.5, 0.5, 0.4931], ["Ga", 0.6667, 0.8333, 0.4931], ["Ga", 0.5, 0.0, 0.4931], ["Ga", 0.6667, 0.3333, 0.4931], ["Ga", 0.8333, 0.6667, 0.4931], ["Ga", 0.8333, 0.1667, 0.4931], ["N", 0.1667, 0.6667, 0.4793], ["N", 0.3333, 1.0, 0.4793], ["N", 0.1667, 0.1667, 0.4793], ["N", 0.3333, 0.5, 0.4793], ["N", 0.5, 0.8333, 0.4793], ["N", 0.5, 0.3333, 0.4793], ["N", 0.6667, 0.6667, 0.4793], ["N", 0.8333, 1.0, 0.4793], ["N", 0.6667, 0.1667, 0.4793], ["N", 0.8333, 0.5, 0.4793], ["N", 0.0, 0.8333, 0.4793], ["N", 1.0, 0.3333, 0.4793], ["Ga", 0.1667, 0.6667, 0.4371], ["Ga", 0.3333, 1.0, 0.4371], ["Ga", 0.1667, 0.1667, 0.4371], ["Ga", 0.3333, 0.5, 0.4371], ["Ga", 0.5, 0.8333, 0.4371], ["Ga", 0.5, 0.3333, 0.4371], ["Ga", 0.6667, 0.6667, 0.4371], ["Ga", 0.8333, 1.0, 0.4371], ["Ga", 0.6667, 0.1667, 0.4371], ["Ga", 0.8333, 0.5, 0.4371], ["Ga", 0.0, 0.8333, 0.4371], ["Ga", 1.0, 0.3333, 0.4371], ["N", 0.0, 0.5, 0.4232], ["N", 0.1667, 0.8333, 0.4232], ["N", 0.0, 0.0, 0.4232], ["N", 0.1667, 0.3333, 0.4232], ["N", 0.3333, 0.6667, 0.4232], ["N", 0.3333, 0.1667, 0.4232], ["N", 0.5, 0.5, 0.4232], ["N", 0.6667, 0.8333, 0.4232], ["N", 0.5, 0.0, 0.4232], ["N", 0.6667, 0.3333, 0.4232], ["N", 0.8333, 0.6667, 0.4232], ["N", 0.8333, 0.1667, 0.4232], ["Ga", 0.0, 0.5, 0.381], ["Ga", 0.1667, 0.8333, 0.381], ["Ga", 0.0, 0.0, 0.381], ["Ga", 0.1667, 0.3333, 0.381], ["Ga", 0.3333, 0.6667, 0.381], ["Ga", 0.3333, 0.1667, 0.381], ["Ga", 0.5, 0.5, 0.381], ["Ga", 0.6667, 0.8333, 0.381], ["Ga", 0.5, 0.0, 0.381], ["Ga", 0.6667, 0.3333, 0.381], ["Ga", 0.8333, 0.6667, 0.381], ["Ga", 0.8333, 0.1667, 0.381], ["N", 0.1667, 0.6667, 0.3672], ["N", 0.3333, 1.0, 0.3672], ["N", 0.1667, 0.1667, 0.3672], ["N", 0.3333, 0.5, 0.3672], ["N", 0.5, 0.8333, 0.3672], ["N", 0.5, 0.3333, 0.3672], ["N", 0.6667, 0.6667, 0.3672], ["N", 0.8333, 1.0, 0.3672], ["N", 0.6667, 0.1667, 0.3672], ["N", 0.8333, 0.5, 0.3672], ["N", 0.0, 0.8333, 0.3672], ["N", 1.0, 0.3333, 0.3672], ["H", 0.3333, 1.0, 0.3452], ["H", 0.1667, 0.1667, 0.3452], ["H", 0.3333, 0.5, 0.3452], ["H", 0.5, 0.8333, 0.3452], ["H", 0.6667, 0.6667, 0.3452], ["H", 0.6667, 0.1667, 0.3452], ["H", 0.8333, 0.5, 0.3452], ["H", 0.0, 0.8333, 0.3452], ["H", 1.0, 0.3333, 0.3452], ["Ga", 0.9995, 0.4958, 0.0013], ["Ga", 0.163, 0.8284, 0.9998], ["Ga", 0.9982, 0.9957, 0.0001], ["Ga", 0.1626, 0.3254, 0.0015], ["Ga", 0.3306, 0.6585, 0.9996], ["Ga", 0.3333, 0.1628, 0.0016], ["Ga", 0.495, 0.4966, 0.9997], ["Ga", 0.6644, 0.8273, 1.0], ["Ga", 0.4987, 0.9961, 1.0], ["Ga", 0.6672, 0.3335, 0.9987], ["Ga", 0.8339, 0.6662, 0.001], ["Ga", 0.8307, 0.1629, 0.9989], ["N", 0.1668, 0.6644, 0.0139], ["N", 0.3317, 0.9944, 0.0137], ["N", 0.1653, 0.1602, 0.0148], ["N", 0.3301, 0.4937, 0.0145], ["N", 0.4976, 0.8279, 0.0133], ["N", 0.5004, 0.3326, 0.0133], ["N", 0.6635, 0.6615, 0.0137], ["N", 0.831, 0.9949, 0.0135], ["N", 0.6636, 0.1658, 0.0133], ["N", 0.8325, 0.4985, 0.0138], ["N", 0.9999, 0.8308, 0.0144], ["N", 0.9968, 0.3276, 0.014], ["Ga", 0.1671, 0.6668, 0.0558], ["Ga", 0.3332, 0.9988, 0.0559], ["Ga", 0.1663, 0.1656, 0.0563], ["Ga", 0.3332, 0.4995, 0.0561], ["Ga", 0.4996, 0.8326, 0.0556], ["Ga", 0.5007, 0.3338, 0.0556], ["Ga", 0.6661, 0.6661, 0.0559], ["Ga", 0.8332, 0.9996, 0.0556], ["Ga", 0.6664, 0.167, 0.0554], ["Ga", 0.8329, 0.4997, 0.0559], ["Ga", 0.0004, 0.8334, 0.0561], ["Ga", 0.9993, 0.3322, 0.056], ["N", 0.0, 0.5, 0.0698], ["N", 0.1667, 0.8333, 0.0698], ["N", 0.0, 0.0, 0.0698], ["N", 0.1667, 0.3333, 0.0698], ["N", 0.3333, 0.6667, 0.0698], ["N", 0.3333, 0.1667, 0.0698], ["N", 0.5, 0.5, 0.0698], ["N", 0.6667, 0.8333, 0.0698], ["N", 0.5, 0.0, 0.0698], ["N", 0.6667, 0.3333, 0.0698], ["N", 0.8333, 0.6667, 0.0698], ["N", 0.8333, 0.1667, 0.0698], ["Ga", 0.0, 0.5, 0.112], ["Ga", 0.1667, 0.8333, 0.112], ["Ga", 0.0, 0.0, 0.112], ["Ga", 0.1667, 0.3333, 0.112], ["Ga", 0.3333, 0.6667, 0.112], ["Ga", 0.3333, 0.1667, 0.112], ["Ga", 0.5, 0.5, 0.112], ["Ga", 0.6667, 0.8333, 0.112], ["Ga", 0.5, 0.0, 0.112], ["Ga", 0.6667, 0.3333, 0.112], ["Ga", 0.8333, 0.6667, 0.112], ["Ga", 0.8333, 0.1667, 0.112], ["N", 0.1667, 0.6667, 0.1258], ["N", 0.3333, 1.0, 0.1258], ["N", 0.1667, 0.1667, 0.1258], ["N", 0.3333, 0.5, 0.1258], ["N", 0.5, 0.8333, 0.1258], ["N", 0.5, 0.3333, 0.1258], ["N", 0.6667, 0.6667, 0.1258], ["N", 0.8333, 1.0, 0.1258], ["N", 0.6667, 0.1667, 0.1258], ["N", 0.8333, 0.5, 0.1258], ["N", 0.0, 0.8333, 0.1258], ["N", 1.0, 0.3333, 0.1258], ["Ga", 0.1667, 0.6667, 0.168], ["Ga", 0.3333, 1.0, 0.168], ["Ga", 0.1667, 0.1667, 0.168], ["Ga", 0.3333, 0.5, 0.168], ["Ga", 0.5, 0.8333, 0.168], ["Ga", 0.5, 0.3333, 0.168], ["Ga", 0.6667, 0.6667, 0.168], ["Ga", 0.8333, 1.0, 0.168], ["Ga", 0.6667, 0.1667, 0.168], ["Ga", 0.8333, 0.5, 0.168], ["Ga", 0.0, 0.8333, 0.168], ["Ga", 1.0, 0.3333, 0.168], ["N", 0.0, 0.5, 0.1818], ["N", 0.1667, 0.8333, 0.1818], ["N", 0.0, 0.0, 0.1818], ["N", 0.1667, 0.3333, 0.1818], ["N", 0.3333, 0.6667, 0.1818], ["N", 0.3333, 0.1667, 0.1818], ["N", 0.5, 0.5, 0.1818], ["N", 0.6667, 0.8333, 0.1818], ["N", 0.5, 0.0, 0.1818], ["N", 0.6667, 0.3333, 0.1818], ["N", 0.8333, 0.6667, 0.1818], ["N", 0.8333, 0.1667, 0.1818], ["Ga", 0.0, 0.5, 0.224], ["Ga", 0.1667, 0.8333, 0.224], ["Ga", 0.0, 0.0, 0.224], ["Ga", 0.1667, 0.3333, 0.224], ["Ga", 0.3333, 0.6667, 0.224], ["Ga", 0.3333, 0.1667, 0.224], ["Ga", 0.5, 0.5, 0.224], ["Ga", 0.6667, 0.8333, 0.224], ["Ga", 0.5, 0.0, 0.224], ["Ga", 0.6667, 0.3333, 0.224], ["Ga", 0.8333, 0.6667, 0.224], ["Ga", 0.8333, 0.1667, 0.224], ["N", 0.1667, 0.6667, 0.2378], ["N", 0.3333, 1.0, 0.2378], ["N", 0.1667, 0.1667, 0.2378], ["N", 0.3333, 0.5, 0.2378], ["N", 0.5, 0.8333, 0.2378], ["N", 0.5, 0.3333, 0.2378], ["N", 0.6667, 0.6667, 0.2378], ["N", 0.8333, 1.0, 0.2378], ["N", 0.6667, 0.1667, 0.2378], ["N", 0.8333, 0.5, 0.2378], ["N", 0.0, 0.8333, 0.2378], ["N", 1.0, 0.3333, 0.2378], ["H", 0.3333, 1.0, 0.2598], ["H", 0.1667, 0.1667, 0.2598], ["H", 0.3333, 0.5, 0.2598], ["H", 0.5, 0.8333, 0.2598], ["H", 0.6667, 0.6667, 0.2598], ["H", 0.6667, 0.1667, 0.2598], ["H", 0.8333, 0.5, 0.2598], ["H", 0.0, 0.8333, 0.2598], ["H", 1.0, 0.3333, 0.2598], ["O", 0.6724, 0.3463, 0.8084], ["Sc", 0.1352, 0.8325, 0.7206], ["Ga", 0.5121, 0.3425, 0.6645], ["O", 0.3506, 0.6503, 0.6431], ["Ga", 0.8387, 0.1335, 0.7644], ["Ga", 0.2952, 0.4561, 0.9403], ["O", 0.4959, 0.2047, 0.6946], ["O", 0.1961, 0.5008, 0.9127], ["O", 0.2903, 0.2326, 0.7967], ["Ga", 0.1795, 0.1504, 0.9432], ["Sc", 0.817, 0.1952, 0.8852], ["O", 0.9854, 0.7346, 0.6929], ["O", 0.807, 0.1435, 0.9605], ["O", 0.4905, 0.001, 0.6432], ["O", 0.8488, 0.3687, 0.905], ["O", 0.997, 0.3218, 0.8597], ["O", 0.8563, 0.0406, 0.8632], ["O", 0.5111, 0.4946, 0.6447], ["O", 0.818, 0.8024, 0.9126], ["Sc", 0.4862, 0.6871, 0.8389], ["Ga", 0.623, 0.2954, 0.8467], ["O", 0.4432, 0.1519, 0.909], ["Sc", 0.707, 0.248, 0.707], ["Ga", 0.6409, 0.9918, 0.6575], ["O", 0.9967, 0.4981, 0.9619], ["O", 0.0172, 0.9745, 0.81], ["O", 0.2076, 0.0327, 0.7025], ["Sc", 0.7245, 0.628, 0.8782], ["Sc", 0.5645, 0.7736, 0.7722], ["O", 0.757, 0.942, 0.7565], ["Sc", 0.6378, 0.5437, 0.7244], ["O", 0.7316, 0.4568, 0.7033], ["O", 0.5261, 0.5402, 0.8186], ["O", 0.3201, 0.5084, 0.8543], ["Ga", 0.3656, 0.8661, 0.8095], ["O", 0.1916, 0.6967, 0.7405], ["Sc", 0.6709, 0.5279, 0.7937], ["O", 0.8357, 0.694, 0.9614], ["O", 0.2061, 0.8707, 0.8019], ["O", 0.9655, 0.6355, 0.9189], ["Ga", 0.3675, 0.1701, 0.7235], ["O", 0.8058, 0.1332, 0.6423], ["Sc", 0.5091, 0.6407, 0.6694], ["Sc", 0.0686, 0.0957, 0.7214], ["Ga", 0.2556, 0.7989, 0.8719], ["O", 0.6337, 0.5251, 0.9143], ["O", 0.1815, 0.1922, 0.8577], ["Ga", 0.1936, 0.3021, 0.7748], ["O", 0.3078, 0.307, 0.9184], ["O", 0.2611, 0.473, 0.7546], ["O", 0.2966, 0.5729, 0.6949], ["O", 0.0543, 0.9243, 0.7517], ["O", 0.1224, 0.2765, 0.7], ["O", 0.6505, 0.8162, 0.9591], ["O", 0.4958, 0.9808, 0.9596], ["Sc", 0.5824, 0.2186, 0.7743], ["Sc", 0.8791, 0.8499, 0.777], ["O", 0.1572, 0.8219, 0.9592], ["Ga", 0.9286, 0.5553, 0.8815], ["O", 0.6768, 0.6749, 0.7632], ["O", 0.4584, 0.4466, 0.6997], ["O", 0.1693, 0.3017, 0.9624], ["Ga", 0.9937, 0.8347, 0.6595], ["Ga", 0.7578, 0.9001, 0.8891], ["O", 0.7489, 0.4624, 0.8636], ["O", 0.5977, 0.3985, 0.7574], ["O", 0.8842, 0.3324, 0.6874], ["Ga", 0.1852, 0.5198, 0.6595], ["Sc", 0.9712, 0.3701, 0.8175], ["O", 0.8672, 0.6972, 0.8013], ["O", 0.9843, 0.9859, 0.6465], ["Ga", 0.6604, 0.9864, 0.9465], ["O", 0.3004, 0.6159, 0.9608], ["Ga", 0.6676, 0.0402, 0.8231], ["O", 0.447, 0.263, 0.8532], ["Ga", 0.2024, 0.5949, 0.7706], ["Ga", 0.9932, 0.8342, 0.9368], ["O", 0.6793, 0.3654, 0.647], ["Ga", 0.845, 0.4538, 0.9391], ["Sc", 0.2822, 0.1131, 0.8799], ["O", 0.3078, 0.8631, 0.6964], ["O", 0.49, 0.5081, 0.9589], ["Sc", 0.9577, 0.2037, 0.6735], ["O", 0.7331, 0.2068, 0.7496], ["O", 0.8881, 0.0279, 0.702], ["O", 0.6332, 0.8625, 0.8131], ["O", 0.6812, 0.1633, 0.8529], ["O", 0.2724, 0.252, 0.7392], ["O", 0.6559, 0.7246, 0.7014], ["O", 0.6511, 0.0303, 0.6961], ["Ga", 0.34, 0.7404, 0.7156], ["O", 0.3425, 0.159, 0.9615], ["O", 0.6961, 0.0067, 0.9078], ["Sc", 0.1636, 0.6473, 0.9366], ["O", 0.3658, 0.1888, 0.6452], ["O", 0.8554, 0.667, 0.6435], ["O", 0.02, 0.9954, 0.9605], ["O", 0.1242, 0.3237, 0.8108], ["O", 0.8398, 0.1607, 0.8047], ["O", 0.129, 0.3423, 0.6452], ["Sc", 0.8654, 0.5183, 0.6702], ["Sc", 0.3429, 0.3512, 0.8339], ["O", 0.2094, 0.9275, 0.859], ["O", 0.3853, 0.0863, 0.7563], ["Sc", 0.3376, 0.0106, 0.6672], ["O", 0.3907, 0.8126, 0.8463], ["O", 0.5233, 0.0379, 0.8014], ["O", 0.2908, 0.8153, 0.9103], ["O", 0.0466, 0.5207, 0.7917], ["O", 0.6748, 0.3642, 0.9584], ["O", 0.1063, 0.6063, 0.8657], ["Sc", 0.0325, 0.8135, 0.8301], ["Ga", 0.2846, 0.4113, 0.7163], ["O", 0.1695, 0.876, 0.6436], ["Sc", 0.2142, 0.036, 0.7824], ["Sc", 0.4979, 0.3291, 0.9318], ["Ga", 0.1638, 0.4702, 0.8743], ["O", 0.6333, 0.8268, 0.6456], ["O", 0.628, 0.7391, 0.8701], ["Sc", 0.0159, 0.1343, 0.8352], ["Sc", 0.3399, 0.9871, 0.9355], ["Ga", 0.7014, 0.9043, 0.7145], ["O", 0.9234, 0.7182, 0.8646], ["Ga", 0.6743, 0.6684, 0.942], ["O", 0.0358, 0.537, 0.646], ["O", 0.0188, 0.1733, 0.7584], ["O", 0.1552, 0.9977, 0.9168], ["O", 0.5057, 0.8015, 0.7335], ["O", 0.3684, 0.7147, 0.7909]]}, "definitions": "The barrier for holes is the channel's valence edge less the insulator's, and that for electrons is the insulator's conduction edge less the channel's. By our own rule, the glass's valence edge passes over one filled level for every 20 anions, which in oxides usually puts it 0.2 to 0.7 eV under the highest, and with nitrogen can put it further. Its conduction edge passes over up to as many empty levels that are spread over fewer than ten atoms.", "run_times": ["r²SCAN and HSE06 on the channel's crystal (4 atoms): 11 s on 16 vCPUs (Intel Xeon).", "melt, quench and vibrations of the glass with PET-MAD, 6 runs (115 atoms): 1,742 to 2,979 s each on 4 vCPUs (AMD EPYC, Intel Xeon).", "r²SCAN relaxation of the glass in the DFT code, 6 runs (115 atoms): 110 to 466 s each on 16 vCPUs (AMD EPYC, Intel Xeon).", "levels of the glass in the DFT code, once with HSE06 and twice with dielectric-dependent PBE0, 6 runs (115 atoms): 327 to 579 s each on 16 vCPUs (AMD EPYC).", "melt and quench of the insulator on the channel with PET-MAD, 10 runs (297 atoms): 629 to 1,609 s each on 16 vCPUs (AMD EPYC, Intel Xeon).", "r²SCAN relaxation of the stack in the DFT code, 10 runs (387 atoms): 337 to 1,281 s each on 16 vCPUs (Intel Xeon)."]}